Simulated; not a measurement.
{"formula": "SrIn2(P2O7)2", "space_group": "C2/c", "property": "effective masses", "method": {"name": "r²SCAN without spin–orbit coupling or phonons, as the bare bands' conductivity masses, averaged over each edge's carriers at 300 K", "program": "The DFT code and BoltzTraP2 26.3.1", "known_error": "We have no test on bands as narrow as its holes', whose masses depend strongly on the functional, and whose real carriers often hop as small polarons, while in our tests the electrons' masses of 12 semiconductors were 8% off HSE06's."}, "notes": ["A carrier's mass is the harmonic mean over directions.", "The distance to the next band is the least at one k-point, among the states within 0.1 eV of the edge.", "Values are capped at 50 mₑ. A heavier mass is only rough, and the interpolation's noise can make it far too light.", "Coordinates of k are in the reciprocal axes of the conventional cell.", "The remaining notes are on the crystal's structure and ground state.", "The gap in r²SCAN is typically 20 to 30% too narrow, by our tests."], "values": {"electron_mass_mₑ": 0.54, "electron_masses_by_direction_mₑ": {"at 9° from the normal to the ab plane": 0.49, "at 9° from a": 0.56, "along b": 0.58}, "electron_density_of_states_mass_mₑ": 0.53, "effective_density_of_conduction_states_at_300_K_per_cm3": 9.7e+18, "conduction_bottom_at": "Γ", "distance_to_the_next_conduction_band_eV": 1.1, "hole_mass_mₑ": 6.9, "hole_masses_by_direction_mₑ": {"along b": 3.1, "along c": 9.7, "normal to the bc plane": "over 50"}, "hole_density_of_states_mass_mₑ": 8.5, "effective_density_of_valence_states_at_300_K_per_cm3": 6.2e+20, "valence_top_at": "zone-boundary point k = (0.5, 0.5, 0)", "distance_to_the_next_valence_band_eV": 0.0}, "structure": {"cell": {"a": 16.398, "b": 6.59, "c": 10.183, "beta": 92.24}, "sites": [["Sr", "4e", 0, 0.2194, 0.25], ["In", "8f", 0.1169, 0.2922, 0.6193], ["P", "8f", 0.0785, 0.302, 0.923], ["P", "8f", 0.1774, 0.0325, 0.3572], ["O", "8f", 0.0061, 0.1587, 0.9023], ["O", "8f", 0.0733, 0.4144, 0.0528], ["O", "8f", 0.0877, 0.4369, 0.803], ["O", "8f", 0.1261, 0.1955, 0.4214], ["O", "8f", 0.1405, 0.0055, 0.7186], ["O", "8f", 0.1613, 0.1723, 0.9383], ["O", "8f", 0.2331, 0.4281, 0.6344]], "relaxed_in": "r²SCAN", "starting_structure": "a calculated one from the Open Quantum Materials Database"}, "ground_state": {"method": "r²SCAN", "program": "dft", "energy_above_hull_meV_per_atom": 0, "magnetic_order": "none"}, "notes_on_the_results": {"notes": ["Holes, whose edge lies at the zone-boundary point k = (0.5, 0.5, 0): 3.06 mₑ along b, 9.70 along c and 280 normal to the bc plane, with a harmonic mean of 6.92. Their density-of-states mass, with all bands and valleys, is 8.46 mₑ. At the edge's own wavevector, the next band lies 0.12 eV lower. Among the states within 0.1 eV of the edge, that vertical distance falls to zero."]}, "run_times": {"this_property": ["r²SCAN single point with band energies, 6 runs (42 atoms, 24 k-points): from 11 s (bands at 1 k-point) to 69 s (bands at 320 k-points) on 16 vCPUs (AMD EPYC), summing to 4.8 min.", "BoltzTraP2, band interpolation and Boltzmann transport (42 atoms, 7 bands, 382 irreducible k-points): 4 s on 4 vCPUs (AMD EPYC).", "Together these used 76 vCPU-minutes."]}}